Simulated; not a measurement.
{"molecule": "Ir(CO)(CNMe)", "what": "The cross section and rate for the ionisation of carbonyl(methyl isocyanide)iridium by electrons, with its polarisability, in the gas", "formula": "C3H3IrNO", "ligands": {"CO": "carbonyl", "CNMe": "methyl isocyanide"}, "about": "Each species is calculated as one molecule in vacuum, in its lowest form found. Molecules are chosen to fill series, and some have never been made.", "series": ["The ions of M(CO)(CNMe), in the gas", "The ions of Ir(CO)L (L neutral), in the gas"], "method": {"structure": "The lowest form found of the neutral, a doublet, from starts that the learned potential OrbMol-v2 proposed. It was relaxed in ωB97X-D3(BJ), in PySCF.", "cross_section": "The binary-encounter-Bethe (BEB) model of Kim and Rudd (Phys. Rev. A 50, 3954), a formula with no fitted constant, on the binding and kinetic energies of Hartree–Fock orbitals from PySCF 2.15.1. Those are in def2-TZVP. The level with the largest share (100%) of the orbital that ωB97X-D3(BJ)'s ion lacks is moved to ωB97M-V's vertical ionisation energy, as is any that lies above that, and the others keep Hartree–Fock's energies, which are often too deep. The rates depend strongly on those levels, so they're rougher than the peak. It's the total over all the ions that a collision gives, but leaves out excitation followed by autoionisation. Orbitals of like energies are listed together. Atoms beyond Ne have that basis uncontracted, and SBKJC core potentials, after Huo and Kim (Chem. Phys. Lett. 319, 576). Ionisation from those cores is left out.", "on_G₀W₀'s_levels": "The same sum, on ωB97X-D3(BJ)'s orbitals in that basis, with their binding energies from PySCF's G₀W₀ (density-fitted, by analytic continuation), and with no level moved. Each estimates a band of the photoelectron spectrum, without spin–orbit coupling, though beyond about 20 eV a real band often breaks up into satellites. Levels that DFT puts deeper than 40 eV only keep DFT's energies, and are marked so. A level's make-up is Löwdin's, in the free atoms' orbitals. Each spin has levels of its own, which only roughly stand for the ion's multiplets.", "dipole_and_polarisability": "ωB97M-V without its VV10 term, in PySCF, with all electrons in x2c-TZVPPall and diffuse functions. The polarisability is the electronic part alone, from the dipole in small static fields."}, "checks_against_measurements": ["On 1 measured peak cross section of a transition metal's compound, BEB on Hartree–Fock's levels is off by 0.30 Å² (2.0%), but that is too few to judge. BEB on G₀W₀'s levels is off by 9.7%.", "The rates, and the cross sections away from the peak, aren't checked.", "On 23 measured first photoelectron bands of transition metals' compounds (mostly closed shells), G₀W₀ is off by a mean of 0.25 eV (2.6%) and at most 0.7 eV, which passes the limit of 5% that was set beforehand. Their deeper levels aren't checked.", "On 16 measured polarisabilities (of hydrides, halides, three metallocenes and OsO4), ωB97M-V is off by a mean of 0.31 Å³ (3.6%), which passes the limit of 6% that was set beforehand, as do its trends. It had no case like this one, so this counts as unchecked."], "vertical_ionisation_energy_eV": {"ωB97M-V": 7.32, "PBE0-D3(BJ)": 7.38, "r²SCAN-D4": 7.49, "B2GP-PLYP-D3(BJ)": 7.57, "CCSD(T)": 7.5}, "Hartree–Fock_orbitals_[binding_eV,kinetic_eV,electrons]": [[6.9, 31.1, 1, "moved to the ionisation energy"], [8.3, 35.0, 1], [9.1, 52.7, 2], [9.3, 57.2, 1], [10.0, 56.1, 3], [10.8, 59.0, 1], [14.2, 37.7, 4], [15.4, 48.2, 2], [16.8, 52.2, 4], [18.2, 29.1, 4], [18.7, 49.8, 2], [20.9, 47.6, 2], [21.5, 60.9, 2], [28.8, 43.9, 2], [35.7, 58.7, 2], [40.3, 77.5, 2], [63.0, 60.4, 2], [65.6, 59.7, 4], [112.1, 45.6, 2], [308.5, 436.1, 6], [425.5, 601.7, 2], [561.3, 794.4, 2]], "BEB_cross_section_Å²": {"8 eV": 0.0952, "10 eV": 0.698, "12 eV": 1.81, "15 eV": 3.41, "20 eV": 6.23, "30 eV": 10.7, "50 eV": 14.4, "70 eV": 15.3, "100 eV": 15.0, "200 eV": 12.2, "500 eV": 7.35, "1000 eV": 4.5}, "its_peak": {"eV": 78, "Å²": 15.3}, "BEB_rate_coefficient_for_Maxwellian_electrons_m³_per_s": {"kT = 2 eV": {"value": 9.1e-16, "with_the_methods'_highest_and_lowest_ionisation_energies": [8.6e-16, 9.1e-16]}, "kT = 3 eV": {"value": 5.2e-15, "with_the_methods'_highest_and_lowest_ionisation_energies": [5e-15, 5.2e-15]}, "kT = 5 eV": {"value": 2.6e-14, "with_the_methods'_highest_and_lowest_ionisation_energies": [2.6e-14, 2.6e-14]}, "kT = 10 eV": {"value": 1.2e-13, "with_the_methods'_highest_and_lowest_ionisation_energies": [1.1e-13, 1.2e-13]}}, "on_G₀W₀'s_levels": {"G₀W₀_levels_[binding_eV,kinetic_eV,electrons,make-up]": [[7.1, 33.8, 1, "48% Ir 6s, 48% Ir 5d"], [7.6, 56.3, 1, "100% Ir 5d"], [7.9, 35.2, 1, "48% Ir 5d, 47% Ir 6s"], [8.0, 56.9, 1, "100% Ir 5d"], [8.2, 54.1, 2, "77% Ir 5d"], [8.7, 56.0, 3, "85% Ir 5d"], [13.4, 38.6, 4, "43% C 2p, 36% N 2p"], [13.4, 49.4, 2, "44% C 2s, 41% C 2p"], [15.1, 52.7, 4, "64% O 2p, 30% C 2p"], [16.3, 54.9, 2, "33% O 2p, 24% C 2p"], [17.0, 30.1, 4, "50% C 2p, 23% N 2p"], [18.4, 59.1, 2, "29% O 2p, 22% C 2s"], [19.1, 45.6, 2, "28% C 2p"], [25.6, 45.8, 2, "40% C 2s, 37% N 2p"], [30.5, 59.3, 2, "50% N 2s, 25% C 2s"], [34.1, 78.7, 2, "58% O 2s"], [57.6, 60.6, 3, "99% Ir 5p", "DFT's"], [58.5, 60.4, 3, "99% Ir 5p", "DFT's"], [101.2, 46.7, 2, "97% Ir 5s", "DFT's"], [282.1, 435.4, 6, "99% C 1s", "DFT's"], [394.1, 601.1, 2, "99% N 1s", "DFT's"], [524.5, 793.7, 2, "100% O 1s", "DFT's"]], "BEB_cross_section_Å²": {"8 eV": 0.181, "10 eV": 1.54, "12 eV": 2.98, "15 eV": 5.01, "20 eV": 8.59, "30 eV": 13.6, "50 eV": 17.5, "70 eV": 18.3, "100 eV": 17.8, "200 eV": 14.2, "500 eV": 8.46, "1000 eV": 5.15}, "its_peak": {"eV": 72, "Å²": 18.3}, "BEB_rate_coefficient_for_Maxwellian_electrons_m³_per_s": {"kT = 2 eV": 1.6e-15, "kT = 3 eV": 8.3e-15, "kT = 5 eV": 3.8e-14, "kT = 10 eV": 1.5e-13}, "agreement": "Its first level, at 7.09 eV, is 4% below ωB97M-V's vertical ionisation energy without its spin–orbit shift. Its peak is 19% above that on Hartree–Fock's levels, and its rate at kT = 3 eV is 58% above theirs."}, "in_ωB97M-V": {"dipole_moment_D": 6.72, "mean_polarisability_Å³": 15.1}, "atoms_in_ωB97X-D3(BJ)_Å": "Ir 0.000 0.000 0.000; C -1.594 0.559 0.834; O -2.560 0.898 1.340; C 1.682 -0.591 -0.880; N 2.663 -0.936 -1.393; C 3.866 -1.359 -2.021; H 4.561 -1.721 -1.264; H 4.311 -0.518 -2.553; H 3.643 -2.161 -2.726", "run_times": ["ωB97X-D3(BJ) relaxations of a neutral species, with its vibrations, and its single points in four functionals and with spin–orbit coupling, and its ions at that structure, its Hartree–Fock orbitals and its dipole in small fields, in PySCF (9 atoms): 1,290 s on 8 vCPUs (AMD EPYC).", "ωB97X-D3(BJ) single points of a neutral and its cation, with the neutral's Hartree–Fock orbitals and G0W0 levels, in PySCF (9 atoms): 73 s on 4 vCPUs (AMD EPYC)."]}